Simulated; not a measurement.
{"molecule": "HfCp(NH2)2", "what": "How diamido(cyclopentadienyl)hafnium ionises, takes up an electron and breaks into ions, in the gas", "formula": "C5H9HfN2", "ligands": {"Cp": "cyclopentadienyl", "NH2": "amido"}, "about": "Each species is calculated as one molecule in vacuum, in its lowest form found. Molecules are chosen to fill series, and some have never been made.", "series": ["The ions of MCp(NH2)2, in the gas", "The ions of Hf(NH2)2X, in the gas", "The ions of HfCpX2, in the gas", "The ions of HfCpₙ(NH2)2, in the gas", "The ions of HfCp₃₋ₙ(NH2)ₙ, in the gas", "The ions of HfCp(NH2)ₙ, in the gas", "Ions by the loss of Cp from MCp(NH2)2, in the gas", "Ions by the loss of X from Hf(NH2)2X, in the gas", "Ions by the loss of Cp from HfCpX2, in the gas", "Ions by the loss of Cp from HfCp(NH2)ₙ, in the gas", "Ions by the loss of NH2 from MCp(NH2)2, in the gas", "Ions by the loss of NH2 from Hf(NH2)2X, in the gas", "Ions by the loss of X from HfCpX2, in the gas", "Ions by the loss of NH2 from HfCpₙ(NH2)2, in the gas", "Ions by the loss of NH2 from HfCp₃₋ₙ(NH2)ₙ, in the gas", "Ions by the loss of NH2 from HfCp(NH2)ₙ, in the gas"], "method": {"program": "PySCF 2.15.1, with density fitting. Our own code converges most of its orbitals, by direct minimisation, moves the atoms, and does some of its sums in a faster order.", "structures": "Relaxed in ωB97X-D3(BJ) and def2-TZVP (def2-SVP on C and H past 12 atoms), with core potentials beyond Kr, and with diffuse s and p functions for an anion. Differences of its forces gave the harmonic vibrations. Hirshfeld's charges and spins rest on spherical, spin-restricted Hartree–Fock atoms in their ground configurations, with fractional fillings.", "search": "A neutral's shapes, conformers and spins were searched with the learned potential OrbMol-v2, and then with DFT. Each ion was relaxed in its likely spins, first in def2-SVP, from the neutral's structure, from forms that the potential proposed and, with up to 8 atoms, from stretched and bent ones. It's the lowest form that any start reached, even if its bonds changed. Other isomers weren't searched for, and may lie lower.", "energies": "Differences of single points on those structures, with all electrons and scalar relativity (X2C), in x2c-TZVPPall with diffuse s, p and d functions (on H, x2c-TZVPall with a diffuse s). Each electronic state is the lowest found in ωB97X-D3(BJ), and the other methods start from it. Open shells are unrestricted, and so is a singlet where that was found to lower it. The main method is ωB97M-V, whose VV10 term is added after convergence, and B2GP-PLYP is a double hybrid. Each species has the spin that is lowest in ωB97M-V, unless all three other functionals put another lower. PBE0, and r²SCAN more so, tend to spread a hole or an extra electron too widely, which makes such ions too stable. An anion counts only if it holds its electron, in ωB97M-V and at its own structure, since the energy of one that doesn't depends on the basis.", "CCSD(T)": "On BHandHLYP's determinant of the same state, in x2c-QZVPPall with diffuse s to f functions (on H, x2c-TZVPPall with diffuse s and p). The empty orbitals are cut to the natural ones with fillings over about 10⁻⁴, and MP2 adds the rest. The valence is correlated, with the outer core of groups 1 to 12 and the filled d shell of groups 13 and 14. It isn't extrapolated to a complete basis.", "shared_terms": "Every method's value includes the same spin–orbit shift, from two-component X2C with Boettger's screening, in a split-valence basis, with 30% exact and 70% non-collinear Slater exchange, whose spin part is scaled where a transition metal's spin would otherwise change. In tests that scaling itself lowered a state by up to 0.14 eV (2% of an ionisation energy), and which states had it isn't recorded. The shift can also miss much of a degenerate level's lowering, which matters most in small radicals of heavy metals. Adiabatic values and thresholds are for 0 K, with the same unscaled zero-point energies. Vertical ones have none. An affinity is positive where the anion lies below the neutral.", "neutrals_whose_search_was_refined_in_PBE0-D3(BJ)_in_dft": ["HfCp(NH2)2", "Cp", "NH2"]}, "checks_against_measurements": ["On 24 measured vertical ionisation energies of transition metals' compounds (d⁰ and d¹⁰ halides and oxides, metallocenes and two carbonyls), ωB97M-V is off by a mean of 0.22 eV (2.3%), which passes the limit of 5% that was set beforehand, as do its trends. It had no case like this one, so this counts as unchecked.", "On 23 measured adiabatic ionisation energies of transition metals' compounds (small oxides, carbonyls, Cp compounds and three monofluorides), ωB97M-V is off by a mean of 0.22 eV (2.9%), which passes the limit of 5% that was set beforehand, as do its trends. It had no case like this one, so this counts as unchecked.", "On 16 measured thresholds of dissociative ionisation (of halomethanes, three hydrides and three carbonyls), ωB97M-V is off by a mean of 0.25 eV (2.1%), which passes the limit of 3% that was set beforehand, as do its trends. It had no case like this one, so this counts as unchecked.", "Vertical affinities and the other thresholds have no check of their own."], "check_of_the_search": "120 of these molecules, of up to 25 atoms, were drawn at random and calculated again from other starts, with twice the search. Of 63 main-group ones, 59 kept their ionisation energies and adiabatic affinity within 0.05 eV (about 0.5% of an ionisation energy), and in 1 a value changed by over 0.2 eV or only one search found the ion. Of 57 with a transition metal, 54 kept their ionisation energies and adiabatic affinity within 0.05 eV (about 0.5% of an ionisation energy), and in none a value changed by over 0.2 eV or only one search found the ion.", "check_in_a_second_code": "Psi4 1.11 repeated ωB97M-V's single points for 56 small molecules drawn at random, from its own first guess and with no search for the electronic state. Of 99 adiabatic ionisation energies and affinities, 88 agree within 0.02 eV (about 0.2% of an ionisation energy, or 1% of an affinity), and 9 differ by over 0.1 eV. In 8 of those Psi4's total energies are the higher, as they would be if it stopped in a higher state. The median difference is 0.3 meV. ", "doubts": ["Some of these results are doubtful; see the notes after them."], "ionisation": {"vertical_ionisation_energy": {"eV": {"ωB97M-V": 5.75, "PBE0-D3(BJ)": 5.81, "r²SCAN-D4": 5.9, "B2GP-PLYP-D3(BJ)": 5.76, "CCSD(T)": 5.8}, "agreement": "They agree on its sign, and span 0.15 eV (3% of ωB97M-V's).", "of_which_eV": {"spin–orbit": 0.01}}, "adiabatic_ionisation_energy": {"eV": {"ωB97M-V": 5.47, "PBE0-D3(BJ)": 5.52, "r²SCAN-D4": 5.59, "B2GP-PLYP-D3(BJ)": 5.5, "CCSD(T)": 5.56}, "agreement": "They agree on its sign, and span 0.12 eV (2% of ωB97M-V's).", "of_which_eV": {"zero-point": 0.06, "spin–orbit": -0.01}}, "the_ion's_relaxation_from_the_neutral's_structure_in_ωB97M-V_eV": -0.32, "the_orbital_that_is_emptied_in_ωB97M-V": {"percent_on": {"Hf 5d": 63, "Hf 6s": 26, "C 2p": 5, "beyond the free atoms' filled and partly filled shells": 5}, "rms_radius_Å": 1.8, "without_that_electron_it_is_a": "singlet"}}, "attachment": {"notes": ["At the neutral's structure, HfCp(NH2)2⁻ isn't bound in these calculations, so no vertical affinity is given.", "The lowest form found of HfCp(NH2)2⁻ doesn't hold its electron in ωB97M-V."]}, "breaking": {"a_threshold_is": "The least energy that an electron has to bring, for two parts at rest in their lowest forms. An ion can appear later than that, since no barrier or rate of breaking is calculated, and attachment happens only at the molecule's resonances, which aren't calculated either. A negative threshold means that the step gives out energy. To break a bond into neutrals or an ion pair, an electron usually has to excite the molecule first, which can take several eV more than the energy given. Only the breaks that are listed were calculated, and another, such as one within a ligand or the loss of H2 or HX, may need less.", "breaks": [{"parts": [{"species": "Hf(NH2)2", "name": "diamidohafnium", "spins": {"Hf(NH2)2": "singlet", "Hf(NH2)2⁺": "doublet", "Hf(NH2)2⁻": "doublet"}, "in_ωB97M-V_eV": {"adiabatic ionisation energy": 6.36, "adiabatic electron affinity": 0.05}}, {"species": "Cp", "name": "cyclopentadienyl radical", "spins": {"Cp": "doublet", "Cp⁺": "triplet", "Cp⁻": "singlet"}, "in_ωB97M-V_eV": {"adiabatic ionisation energy": 8.32, "adiabatic electron affinity": 1.78}}], "thresholds": [{"bond dissociation energy at 0 K": "HfCp(NH2)2 → Hf(NH2)2 + Cp", "eV": {"ωB97M-V": 4.24, "PBE0-D3(BJ)": 4.36, "r²SCAN-D4": 4.59, "B2GP-PLYP-D3(BJ)": 4.41, "CCSD(T)": 4.2}, "agreement": "They agree on its sign, and span 0.39 eV (9% of ωB97M-V's).", "of_which_eV": {"zero-point": -0.17, "spin–orbit": 0.03}}, {"dissociative ionisation": "e⁻ + HfCp(NH2)2 → Hf(NH2)2⁺ + Cp + 2 e⁻", "eV": {"ωB97M-V": 10.6, "PBE0-D3(BJ)": 10.46, "r²SCAN-D4": 10.47, "B2GP-PLYP-D3(BJ)": 10.67, "CCSD(T)": 10.67}, "agreement": "They agree on its sign, and span 0.21 eV (2% of ωB97M-V's).", "of_which_eV": {"zero-point": -0.15, "spin–orbit": 0.01}, "dissociation_energy_of_HfCp(NH2)2⁺_into_these_in_ωB97M-V_eV": 5.12}, {"dissociative ionisation": "e⁻ + HfCp(NH2)2 → Hf(NH2)2 + Cp⁺ + 2 e⁻", "eV": {"ωB97M-V": 12.55, "PBE0-D3(BJ)": 12.6, "r²SCAN-D4": 12.79, "B2GP-PLYP-D3(BJ)": 12.6, "CCSD(T)": 12.59}, "agreement": "They agree on its sign, and span 0.24 eV (2% of ωB97M-V's).", "of_which_eV": {"zero-point": -0.09, "spin–orbit": 0.03}, "dissociation_energy_of_HfCp(NH2)2⁺_into_these_in_ωB97M-V_eV": 7.08}, {"dissociative attachment": "e⁻ + HfCp(NH2)2 → Hf(NH2)2⁻ + Cp", "eV": {"ωB97M-V": 4.19, "PBE0-D3(BJ)": 4.15, "r²SCAN-D4": 4.16, "B2GP-PLYP-D3(BJ)": 4.33, "CCSD(T)": 4.09}, "agreement": "They agree on its sign, and span 0.24 eV (6% of ωB97M-V's).", "of_which_eV": {"zero-point": -0.23, "spin–orbit": -0.05}}, {"dissociative attachment": "e⁻ + HfCp(NH2)2 → Hf(NH2)2 + Cp⁻", "eV": {"ωB97M-V": 2.45, "PBE0-D3(BJ)": 2.63, "r²SCAN-D4": 2.9, "B2GP-PLYP-D3(BJ)": 2.57, "CCSD(T)": 2.39}, "agreement": "They agree on its sign, and span 0.51 eV (21% of ωB97M-V's).", "of_which_eV": {"zero-point": -0.17, "spin–orbit": 0.03}}, {"ion pair": "e⁻ + HfCp(NH2)2 → Hf(NH2)2⁺ + Cp⁻ + e⁻", "eV": {"ωB97M-V": 8.81, "PBE0-D3(BJ)": 8.73, "r²SCAN-D4": 8.79, "B2GP-PLYP-D3(BJ)": 8.83, "CCSD(T)": 8.86}, "agreement": "They agree on its sign, and span 0.13 eV (1% of ωB97M-V's).", "of_which_eV": {"zero-point": -0.15, "spin–orbit": 0.01}}]}, {"parts": [{"species": "HfCp(NH2)", "name": "amido(cyclopentadienyl)hafnium", "spins": {"HfCp(NH2)": "singlet", "HfCp(NH2)⁺": "doublet", "HfCp(NH2)⁻": "doublet"}, "in_ωB97M-V_eV": {"adiabatic ionisation energy": 6.01, "adiabatic electron affinity": 0.21}}, {"species": "NH2", "name": "amino radical", "spins": {"NH2": "doublet", "NH2⁺": "triplet", "NH2⁻": "singlet"}, "in_ωB97M-V_eV": {"adiabatic ionisation energy": 11.11, "adiabatic electron affinity": 0.67}}], "thresholds": [{"bond dissociation energy at 0 K": "HfCp(NH2)2 → HfCp(NH2) + NH2", "eV": {"ωB97M-V": 4.34, "PBE0-D3(BJ)": 4.39, "r²SCAN-D4": 4.44, "B2GP-PLYP-D3(BJ)": 4.47, "CCSD(T)": 4.38}, "agreement": "They agree on its sign, and span 0.13 eV (3% of ωB97M-V's).", "of_which_eV": {"zero-point": -0.17, "spin–orbit": -0.04}}, {"dissociative ionisation": "e⁻ + HfCp(NH2)2 → HfCp(NH2)⁺ + NH2 + 2 e⁻", "eV": {"ωB97M-V": 10.36, "PBE0-D3(BJ)": 10.23, "r²SCAN-D4": 10.28, "B2GP-PLYP-D3(BJ)": 10.36, "CCSD(T)": 10.4}, "agreement": "They agree on its sign, and span 0.17 eV (2% of ωB97M-V's).", "of_which_eV": {"zero-point": -0.12, "spin–orbit": -0.01}, "dissociation_energy_of_HfCp(NH2)2⁺_into_these_in_ωB97M-V_eV": 4.88}, {"dissociative ionisation": "e⁻ + HfCp(NH2)2 → HfCp(NH2) + NH2⁺ + 2 e⁻", "eV": {"ωB97M-V": 15.45, "PBE0-D3(BJ)": 15.48, "r²SCAN-D4": 15.53, "B2GP-PLYP-D3(BJ)": 15.55, "CCSD(T)": 15.5}, "agreement": "They agree on its sign, and span 0.10 eV (1% of ωB97M-V's).", "of_which_eV": {"zero-point": -0.23, "spin–orbit": -0.04}, "dissociation_energy_of_HfCp(NH2)2⁺_into_these_in_ωB97M-V_eV": 9.98}, {"dissociative attachment": "e⁻ + HfCp(NH2)2 → HfCp(NH2)⁻ + NH2", "eV": {"ωB97M-V": 4.13, "PBE0-D3(BJ)": 4.09, "r²SCAN-D4": 4.1, "B2GP-PLYP-D3(BJ)": 4.19, "CCSD(T)": 3.96}, "agreement": "They agree on its sign, and span 0.23 eV (6% of ωB97M-V's).", "of_which_eV": {"zero-point": -0.23, "spin–orbit": -0.01}}, {"dissociative attachment": "e⁻ + HfCp(NH2)2 → HfCp(NH2) + NH2⁻", "eV": {"ωB97M-V": 3.67, "PBE0-D3(BJ)": 3.85, "r²SCAN-D4": 3.91, "B2GP-PLYP-D3(BJ)": 3.82, "CCSD(T)": 3.66}, "agreement": "They agree on its sign, and span 0.25 eV (7% of ωB97M-V's).", "of_which_eV": {"zero-point": -0.18, "spin–orbit": -0.04}}, {"ion pair": "e⁻ + HfCp(NH2)2 → HfCp(NH2)⁺ + NH2⁻ + e⁻", "eV": {"ωB97M-V": 9.69, "PBE0-D3(BJ)": 9.69, "r²SCAN-D4": 9.75, "B2GP-PLYP-D3(BJ)": 9.71, "CCSD(T)": 9.68}, "agreement": "They agree on its sign, and span 0.07 eV (1% of ωB97M-V's).", "of_which_eV": {"zero-point": -0.13, "spin–orbit": -0.01}}]}], "notes": ["In ωB97M-V the lowest dissociative ionisation here is e⁻ + HfCp(NH2)2 → HfCp(NH2)⁺ + NH2 + 2 e⁻, at 10.36 eV. It's the lowest in the other methods too.", "In ωB97M-V the lowest dissociative attachment here is e⁻ + HfCp(NH2)2 → Hf(NH2)2 + Cp⁻, at 2.45 eV. It's the lowest in the other methods too."]}, "structures": [{"species": "HfCp(NH2)2", "spin": "doublet", "⟨S²⟩_in_ωB97M-V": 0.75, "in_ωB97X-D3(BJ)": {"parts": [{"part": "Hf", "count": 1, "Hirshfeld_charge_e": 0.5, "Hirshfeld_spin": 0.82}, {"part": "Cp", "count": 1, "distances_Å": {"Hf–C": [2.456, 2.479, 2.48, 2.558, 2.559]}, "Hirshfeld_charge_e": -0.09, "Hirshfeld_spin": 0.14}, {"part": "NH2", "count": 2, "distances_Å": {"Hf–N": 2.048}, "Hirshfeld_charge_e": -0.2, "Hirshfeld_spin": 0.01}], "angles_degrees": {"Cp–Hf–N": [113, 137], "N–Hf–N": [110]}, "zero_point_energy_eV": 3.614, "atoms_Å": "Hf 0.000 0.000 0.000; C -0.462 -0.944 -2.219; C -0.652 0.461 -2.348; C -1.819 0.805 -1.609; C -2.324 -0.364 -1.006; C -1.477 -1.452 -1.361; H 0.342 -1.525 -2.674; H -0.057 1.140 -2.958; H -2.227 1.810 -1.500; H -3.191 -0.424 -0.348; H -1.626 -2.496 -1.083; N -0.841 1.145 1.475; H -0.351 1.378 2.331; H -1.757 1.567 1.508; N 1.915 -0.542 0.522; H 2.746 0.022 0.391; H 2.202 -1.425 0.927"}}, {"species": "HfCp(NH2)2⁺", "spin": "singlet", "spins_relaxed": ["singlet", "triplet"], "starts_relaxed": {"by the learned potential": 60, "by DFT": 4}, "in_ωB97X-D3(BJ)": {"parts": [{"part": "Hf", "count": 1, "Hirshfeld_charge_e": 0.93}, {"part": "Cp", "count": 1, "distances_Å": {"Hf–C": [2.446, 2.446, 2.467, 2.476, 2.476]}, "Hirshfeld_charge_e": 0.23}, {"part": "NH2", "count": 2, "distances_Å": {"Hf–N": 2.003}, "Hirshfeld_charge_e": -0.08}], "angles_degrees": {"Cp–Hf–N": [120], "N–Hf–N": [113]}, "zero_point_energy_eV": 3.673, "atoms_Å": "Hf 0.000 0.000 0.000; C -1.601 1.868 -0.283; C -0.682 2.231 0.735; C 0.609 2.365 0.137; C 0.482 2.084 -1.247; C -0.877 1.748 -1.502; H -2.671 1.698 -0.152; H -0.921 2.403 1.786; H 1.526 2.656 0.653; H 1.286 2.107 -1.985; H -1.303 1.498 -2.477; N 1.881 -0.680 -0.095; H 2.178 -1.556 0.331; H 2.708 -0.243 -0.485; N -1.140 -0.994 1.313; H -0.855 -1.870 1.745; H -2.030 -0.734 1.722"}}], "notes_on_the_results": {"doubts": ["In ωB97M-V, HfCp(NH2) is a mixture of spins (⟨S²⟩ is 0.29, against 0.00 for a pure singlet), and no energy is corrected for that.", "In the reference determinant of B2GP-PLYP-D3(BJ), HfCp(NH2)⁻ is a mixture of spins (⟨S²⟩ is 1.03, against 0.75 for a pure doublet), which makes B2GP-PLYP-D3(BJ) less sure."]}, "run_times": ["ωB97X-D3(BJ) relaxations of a neutral species, with its vibrations, and its single points in four functionals and with spin–orbit coupling, and its ions at that structure, its Hartree–Fock orbitals and its dipole in small fields, in PySCF, 2 runs (14 to 17 atoms): 1,174 to 1,718 s each on 8 vCPUs (AMD EPYC).", "CCSD(T) in a quadruple-zeta basis, in PySCF, 3 runs (17 atoms): 819 to 6,434 s each on 32 vCPUs (AMD EPYC, Intel Xeon).", "search over the ions' shapes, conformers and spins, with the learned potential OrbMol-v2, 5 runs (3 to 17 atoms): 16 to 197 s each on 4 vCPUs (AMD EPYC).", "ωB97X-D3(BJ) relaxations of a cation, with its vibrations, and its single points in four functionals and with spin–orbit coupling, in PySCF, 2 runs (14 to 17 atoms): 1,066 to 1,290 s each on 8 vCPUs (AMD EPYC).", "ωB97X-D3(BJ) relaxations of an anion, in PySCF (17 atoms): 2,155 s on 8 vCPUs (AMD EPYC).", "search over shapes, conformers and spins, with the learned potential OrbMol-v2, 2 runs (7 to 14 atoms): 32 to 51 s each on 4 vCPUs (AMD EPYC, Intel Xeon).", "ωB97X-D3(BJ) relaxations of a neutral species, with its vibrations, and its single points in four functionals and with spin–orbit coupling, and its ions at that structure, its Hartree–Fock orbitals and its dipole in small fields, in PySCF, 3 runs (3 to 10 atoms): 36 to 887 s each on 4 vCPUs (AMD EPYC).", "CCSD(T) in a quadruple-zeta basis, in PySCF, 6 runs (7 to 10 atoms): 145 to 540 s each on 8 vCPUs (AMD EPYC, Intel Xeon).", "ωB97X-D3(BJ) relaxations of a cation, with its vibrations, and its single points in four functionals and with spin–orbit coupling, in PySCF, 3 runs (3 to 10 atoms): 22 to 537 s each on 4 vCPUs (AMD EPYC).", "ωB97X-D3(BJ) relaxations of an anion, with its vibrations, and its single points in four functionals and with spin–orbit coupling, in PySCF, 3 runs (3 to 10 atoms): 26 to 644 s each on 4 vCPUs (AMD EPYC).", "CCSD(T) in a quadruple-zeta basis, in PySCF, 6 runs (14 atoms): 3,545 to 6,494 s each on 16 vCPUs (AMD EPYC).", "ωB97X-D3(BJ) relaxations of an anion, with its vibrations, and its single points in four functionals and with spin–orbit coupling, in PySCF (14 atoms): 2,141 s on 8 vCPUs (AMD EPYC).", "CCSD(T) in a quadruple-zeta basis, in PySCF, 3 runs (3 atoms): 9 to 10 s each on 4 vCPUs (AMD EPYC)."]}